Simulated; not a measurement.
{"formula": "KSbO2", "space_group": "C2/c", "property": "relaxed structure and formation energy", "method": {"name": "r²SCAN", "program": "dft", "known_error": "On oxides and halides in our tests, it missed measured formation enthalpies by 0.07 eV per atom and volumes by 1% on average. Its competing phases and elements may have used any of our builds. Put on one zero, their energies agreed within 0.13 meV per atom in nine of ten, but about one magnetic run in fifty ended in another state."}, "notes": ["A learned potential took the relaxation's first steps, and DFT finished it. No distortion of lower symmetry was looked for, except any that an order of spins or orbitals brings, so the crystal may be unstable against one.", "The values with spin–orbit coupling rest on a further run, with no atom moved. All the others leave it out.", "The hull is built from a list of measured and predicted phases of these elements, in the same method. Most of those were relaxed by a learned potential and then loosely by DFT, which in a few left the potential's cell as it was.", "The formation energy is relative to bcc K, rhombohedral Sb and O₂ molecules.", "The gap in r²SCAN is typically 20 to 30% too narrow, by our tests."], "values": {"formation_energy_eV_per_atom": -1.654, "energy_above_hull_meV_per_atom": 0, "cohesive_energy_eV_per_atom": 3.92, "band_gap_eV": 2.3, "gap_is_direct": true, "least_direct_gap_eV": 2.3, "density_g_per_cm3": 4.25, "volume_Å3_per_atom": 18.84, "magnetic_order": "none", "formation_energy_with_spin_orbit_eV_per_atom": -1.646, "band_gap_with_spin_orbit_eV": 2.29, "least_direct_gap_with_spin_orbit_eV": 2.29, "dimensions_of_bonding": 3, "is_polar": false, "nearest_neighbours_Å": {"Sb–O": 1.97, "K–O": 2.66}, "neighbours": {"K": "6 O (2 at 2.66, 2 at 2.87 and 2 at 3.03 Å)", "Sb": "4 O (2 at 1.97 and 2 at 2.19 Å) [SbO₄, all to one side, with angles of 78, 89, 102 and 160°]", "O": "2 Sb at 1.97 and 2.19 Å (102° apart) and 3 K (1 at 2.66, 1 at 2.87 and 1 at 3.03 Å)"}, "shortest_distances_of_other_pairs_Å": {"Sb–Sb": 3.24, "K–Sb": 3.58, "K–K": 3.58}, "lowest_mixture_of_other_formulas": [{"formula": "KSbO3", "space_group": "Pn-3", "share_of_atoms": 0.536, "formation_energy_eV_per_atom": -1.786, "structure_is_from": "the Materials Project"}, {"formula": "K4Sb2O5", "space_group": "Pnma", "share_of_atoms": 0.393, "formation_energy_eV_per_atom": -1.679, "structure_is_from": "the Materials Project"}, {"formula": "Sb", "share_of_atoms": 0.071}], "energy_above_that_mixture_meV_per_atom": -37}, "structure": {"cell": {"a": 7.879, "b": 8.325, "c": 5.598, "beta": 124.81}, "sites": [["K", "4e", 0, 0.1345, 0.25], ["Sb", "4e", 0, 0.5978, 0.25], ["O", "8f", 0.1811, 0.4488, 0.219]], "relaxed_in": "r²SCAN", "before_relaxation": {"source": "a calculated one from the Materials Project", "space_group": "C2/c", "cell": {"a": 7.866, "b": 8.284, "c": 5.583, "beta": 124.68}, "sites": [["K", "4e", 0, 0.1343, 0.25], ["Sb", "4e", 0, 0.5988, 0.25], ["O", "8f", 0.1812, 0.4486, 0.2179]]}}, "notes_on_the_results": {"notes": ["Through its 4 O, Sb shares edges with 2 Sb. That count leaves out K.", "Learned potentials relaxed some other structures of this formula and put them higher, and DFT didn't calculate them, so one may still be lower. The nearest is in space group Pbcm, and is estimated to lie about 20 meV per atom higher.", "The relaxed crystal is itself among the listed phases, one from the Materials Project, and the Materials Project or the COD lists a sample in its space group.", "No moments survive from a start with parallel spins.", "The band gap is direct, at the zone-boundary point k = (0, 1, 0). Here k is in the reciprocal axes of the conventional cell."]}, "run_times": {"relaxation_and_ground_state": ["r²SCAN single point, 3 runs (8 atoms): from 4 s (45 k-points) to 11 s (252 k-points) on 4 vCPUs (AMD EPYC), summing to 23 s.", "r²SCAN relaxation (8 atoms, 60 k-points, 8 steps): 10 s on 4 vCPUs (AMD EPYC).", "r²SCAN single point with band energies, 2 runs (8 atoms, 60 k-points): 5 s (bands at 5 k-points) and 11 s (bands at 129 k-points) on 4 vCPUs (AMD EPYC).", "r²SCAN+SOC single point with band energies (8 atoms, 45 k-points, bands at 13 k-points): 13 s on 4 vCPUs (AMD EPYC).", "Together these used 4.1 vCPU-minutes."]}}